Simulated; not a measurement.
{"material": "V₃Sb on Si(001)", "family": "metallic compounds on silicon and germanium", "design": {"semiconductor": "Si", "face": "(001)", "contact": "V3Sb"}, "name": "V₃Sb on Si(001)", "semiconductor": "Si", "semiconductor_face": "(001)", "contact": "V3Sb", "contact_structure": "relaxed from COD 1538993", "contact_space_group": "Pm-3n", "spin": "none, so any magnetic order is left out", "terminating_element": null, "segregated_element": null, "method": "Periodic cells of alternating semiconductor and contact, each with two interfaces and its own orientation of the contact, which takes the strain. The learned potential PET-MAD chose each cell's endings and arrangement. Our DFT code then relaxed all but the semiconductor's middle in r²SCAN (PAW, 480 eV). A barrier joins r²SCAN's Fermi level to the bulk's HSE06 band edges through the electrostatic potential in that middle, with spin–orbit coupling in the valence edge. It and the interface energy are means of the cell's two interfaces. The interface energy is against the bulk semiconductor and the strained contact, whose strain energy is the learned potential's, at the chemical potentials given, which are in the middle of any range that is left free, and against the pure element for any added atoms. That with no reservoir has each cell at the potentials that favour it least, of those that the two crystals allow. A relaxation has settled once its forces are under 0.12 eV/Å and the next step promises under 0.03 eV, or once they are under 0.35 eV/Å and two steps have gained under 0.03 eV.", "check_against_measurements": {"summary": "This method failed its comparison with measurements on such contacts. Against published barriers of 12 compound contacts on Si and Ge, half of them sputtered nitrides and most with one reading, it was 0.30 eV off (root mean square). The difference between two contacts was 0.36 eV off, which is worse than the 0.26 eV of predicting none, and had the right sign in only 7 of 18 pairs that differ by 0.2 eV or more. Three of the nitrides, including the worst miss, had an amorphous layer at the interface, which the calculation lacks, but it fails without them too. SiGe and interface energies are unchecked. So these values are this method's, and aren't known to be a real contact's.", "properties": {}}, "notes": ["with one cell, the barrier is that of the arrangement found, and another search could give a different one", "every interface is clean and at 0 K; the search lets the outer 3 to 4 Å of each crystal mix, which for a reactive metal can take up most or all of the contact, as that may be only 11 Å thick", "the search is short and can miss the lowest arrangement, and the barriers have no image lowering or band bending", "the k-mesh is shifted to leave out the zone's centre, so states at a band's very edge aren't sampled; a negative barrier means that the Fermi level lies in the band, and its size is rough", "VASP supplied the band edges' small steps from the k-mesh to the true extrema, and the spin–orbit shift"], "electron_barrier_eV": 0.62, "hole_barrier_eV": 0.5, "hse06_band_gap_eV": 1.12, "interface_energy_J_per_m2": 1.23, "interface_energy_with_no_reservoir_J_per_m2": 1.35, "values_are": "means over the cells", "cells_without_a_result": 0, "barrier_standard_error_eV": 0.14, "barrier_standard_error_is": "from the 0.14 eV by which such a contact's cells usually scatter", "chemical_potentials_against_the_elements_eV": {"Si": 0.0, "V": -0.19, "Sb": -0.56}, "cells": [{"contact_face": "(100)", "contact_strains_percent": [-0.8, -0.8], "area_angstrom2": 118.4, "formula": "Sb25Si140V84", "electron_barrier_eV": 0.62, "hole_barrier_eV": 0.5, "interface_energy_J_per_m2": 1.23, "k_mesh": [4, 4, 1], "largest_force_eV_per_angstrom": 0.054, "relaxation_settled": true, "thickest_mixed_layer_angstrom": 0.8, "contact_atoms": 109, "contact_atoms_over_3.6_angstrom_from_the_semiconductors": 67, "structure_from_the_learned_potential": {"lattice_angstrom": [[7.693, 7.693, 0.0], [-7.693, 7.693, 0.0], [-0.217, -6.276, 36.797]], "species": ["V", "V", "V", "V", "V", "V", "V", "V", "V", "V", "V", "V", "V", "Sb", "V", "V", "Sb", "Sb", "Sb", "Sb", "V", "V", "V", "V", "V", "Si", "Si", "Si", "Si", "Si", "V", "Si", "Si", "V", "Si", "Si", "Si", "Si", "Si", "Si", "Si", "Si", "Si", "Si", "Si", "Si", "Si", "Si", "Si", "Si", "Si", "Si", "Si", "Si", "Si", "Si", "Si", "Si", "Si", "Si", "Si", "Si", "Si", "Si", "Si", "Si", "Si", "Si", "Si", "Si", "Si", "Si", "Si", "Si", "Si", "Si", "Si", "Si", "Si", "Si", "Si", "Si", "Si", "Si", "Si", "Si", "Si", "Si", "Si", "Si", "Si", "Si", "Si", "Si", "Si", "Si", "Si", "Si", "Si", "Si", "Si", "Si", "Si", "Si", "Si", "Si", "Si", "Si", "Si", "Si", "Si", "Si", "Si", "Si", "Si", "Si", "Si", "Si", "Si", "Si", "Si", "Si", "Si", "Si", "Si", "Si", "Si", "Si", "Si", "Si", "Si", "Si", "Si", "Si", "Si", "Si", "Si", "Si", "Si", "Si", "Si", "Si", "Si", "Si", "Si", "Si", "Si", "Si", "Si", "Si", "Si", "Si", "Si", "Si", "Si", "Si", "Si", "Si", "V", "V", "Si", "Si", "Si", "Si", "Si", "Si", "Si", "Si", "Si", "V", "V", "V", "V", "V", "Sb", "Sb", "V", "Sb", "V", "V", "V", "V", "Sb", "V", "V", "V", "V", "V", "Sb", "V", "V", "V", "V", "V", "V", "V", "V", "V", "V", "Sb", "Sb", "Sb", "Sb", "Sb", "V", "V", "V", "V", "V", "V", "V", "V", "V", "V", "V", "V", "V", "V", "V", "V", "V", "V", "V", "V", "Sb", "Sb", "Sb", "Sb", "Sb", "V", "V", "V", "V", "V", "V", "V", "V", "V", "V", "Sb", "Sb", "Sb", "Sb", "Sb", "V", "V", "V", "V", "V"], "cartesian_positions_angstrom": [[4.022, 6.094, -15.05], [0.942, 12.246, -15.038], [-0.6, 7.633, -15.014], [-5.21, 9.161, -14.956], [-2.106, 2.994, -14.963], [-0.219, 4.91, -13.941], [1.271, 9.498, -13.939], [-0.991, 10.264, -13.929], [-7.119, 7.298, -13.871], [-2.515, 5.625, -13.888], [-3.26, 11.038, -13.851], [-4.862, 6.366, -13.876], [3.68, 8.641, -13.848], [3.22, 11.298, -13.871], [2.182, 4.156, -13.807], [5.925, 8.012, -13.781], [-1.326, 12.997, -13.722], [-2.936, 8.301, -13.699], [0.18, 2.276, -13.692], [1.641, 6.847, -13.686], [3.926, 5.953, -12.731], [1.081, 12.368, -12.548], [-5.144, 9.309, -12.414], [-0.606, 7.772, -12.364], [-2.204, 3.072, -12.37], [0.227, 10.188, -11.852], [-1.296, 5.324, -11.803], [-3.876, 5.163, -11.779], [-5.856, 7.0, -11.733], [3.518, 3.764, -11.605], [0.91, 4.213, -11.636], [4.674, 7.998, -11.582], [7.217, 7.883, -11.508], [-2.22, 9.685, -11.498], [0.158, 13.418, -10.39], [4.045, 9.874, -10.346], [0.004, 2.202, -10.326], [3.945, 5.801, -10.297], [-4.078, 8.606, -10.217], [-0.049, 6.357, -10.076], [-0.13, 8.817, -10.017], [-3.866, 6.283, -9.76], [1.984, 9.57, -9.027], [2.003, 5.777, -8.944], [-1.82, 13.45, -8.944], [-2.095, 9.563, -8.913], [-5.825, 9.509, -8.877], [-1.862, 2.037, -8.839], [1.83, 13.464, -8.706], [-1.872, 5.872, -8.654], [1.967, 3.814, -7.576], [5.802, 7.71, -7.565], [1.984, 7.705, -7.537], [-1.908, 11.531, -7.56], [1.898, 11.448, -7.527], [-1.882, 3.885, -7.423], [-5.877, 7.69, -7.384], [-1.964, 7.781, -7.36], [-0.076, 0.003, -6.077], [0.065, 3.846, -6.129], [3.834, 11.533, -6.135], [-3.91, 7.703, -6.078], [-3.826, 11.543, -6.16], [3.889, 7.686, -6.154], [0.04, 7.719, -6.129], [-0.011, 11.51, -6.144], [0.0, 1.923, -4.76], [0.0, 5.77, -4.76], [-3.846, 5.77, -4.76], [-3.846, 9.616, -4.76], [3.846, 5.77, -4.76], [3.846, 9.616, -4.76], [0.0, 9.616, -4.76], [0.0, 13.462, -4.76], [-5.77, 5.77, -3.4], [1.923, 1.923, -3.4], [-1.923, 1.923, -3.4], [-1.923, 5.77, -3.4], [-1.923, 9.616, -3.4], [5.77, 5.77, -3.4], [1.923, 5.77, -3.4], [1.923, 9.616, -3.4], [-5.77, 7.693, -2.04], [1.923, 3.846, -2.04], [-1.923, 3.846, -2.04], [-1.923, 7.693, -2.04], [-1.923, 11.539, -2.04], [5.77, 7.693, -2.04], [1.923, 7.693, -2.04], [1.923, 11.539, -2.04], [3.846, 11.539, -0.68], [-3.846, 7.693, -0.68], [0.0, 0.0, -0.68], [0.0, 3.846, -0.68], [0.0, 7.693, -0.68], [0.0, 11.539, -0.68], [3.846, 3.846, -0.68], [3.846, 7.693, -0.68], [-3.846, 5.77, 0.68], [-3.846, 9.616, 0.68], [0.0, 1.923, 0.68], [0.0, 5.77, 0.68], [0.0, 9.616, 0.68], [0.0, 13.462, 0.68], [3.846, 5.77, 0.68], [3.846, 9.616, 0.68], [-1.923, 1.923, 2.04], [-1.923, 5.77, 2.04], [1.923, 13.462, 2.04], [-5.77, 9.616, 2.04], [1.923, 5.77, 2.04], [1.923, 9.616, 2.04], [-1.923, 9.616, 2.04], [5.77, 5.77, 2.04], [-1.923, 3.846, 3.4], [-1.923, 7.693, 3.4], [-5.77, 7.693, 3.4], [1.923, 3.846, 3.4], [1.923, 7.693, 3.4], [1.923, 11.539, 3.4], [-1.923, 11.539, 3.4], [5.77, 7.693, 3.4], [0.0, 0.0, 4.76], [0.0, 3.846, 4.76], [-3.846, 3.846, 4.76], [-3.846, 7.693, 4.76], [3.846, 3.846, 4.76], [3.846, 7.693, 4.76], [0.0, 7.693, 4.76], [0.0, 11.539, 4.76], [0.005, 1.938, 6.186], [-0.054, 5.766, 6.12], [-3.804, 5.756, 6.184], [-3.904, 9.625, 6.114], [3.763, 5.752, 6.101], [3.906, 9.642, 6.111], [0.088, 9.609, 6.144], [0.015, 13.452, 6.069], [-1.926, 9.553, 7.345], [5.743, 5.814, 7.309], [1.901, 13.301, 7.473], [-1.935, 1.93, 7.576], [2.068, 9.674, 7.542], [1.918, 2.16, 7.588], [-1.865, 5.786, 7.623], [1.826, 5.778, 7.495], [-5.907, 7.735, 8.389], [-2.023, 11.556, 8.5], [5.385, 7.577, 8.794], [2.396, 7.684, 8.73], [-1.893, 7.815, 8.918], [-1.713, 3.834, 8.965], [1.95, 11.51, 9.103], [1.798, 4.865, 9.662], [-4.059, 7.624, 9.762], [-0.232, 11.26, 9.945], [0.032, 15.581, 9.884], [-3.786, 11.701, 9.964], [-5.718, 9.646, 10.38], [3.59, 6.536, 10.653], [0.013, 3.687, 10.698], [-0.799, 9.07, 10.757], [4.187, 8.817, 11.114], [5.972, 6.941, 11.103], [-4.765, 5.348, 10.908], [1.618, 8.29, 10.892], [-2.758, 3.492, 11.013], [0.368, 13.367, 11.022], [-3.298, 9.709, 11.09], [-2.119, 12.282, 11.751], [-0.85, 1.539, 11.852], [2.424, 10.6, 11.78], [0.852, 5.954, 11.803], [-3.937, 7.44, 12.09], [-6.266, 8.255, 12.993], [-1.553, 6.672, 13.021], [-1.129, 4.002, 13.009], [3.104, 5.147, 13.009], [1.081, 3.286, 13.052], [-3.555, 4.812, 13.067], [2.666, 7.904, 13.101], [0.381, 8.581, 13.05], [-0.028, 11.264, 13.171], [1.855, 13.257, 13.141], [4.955, 7.167, 13.226], [-1.994, 9.368, 13.119], [-0.495, 13.997, 13.262], [-4.318, 10.126, 13.245], [4.608, 9.853, 13.467], [0.78, 5.967, 14.25], [2.242, 10.591, 14.34], [6.948, 9.023, 14.379], [-2.332, 12.126, 14.323], [-3.909, 7.504, 14.36], [-5.814, 9.409, 15.532], [0.33, 12.491, 15.608], [-1.191, 7.855, 15.542], [4.982, 11.01, 15.76], [3.416, 6.33, 15.53], [6.107, 6.737, 15.657], [-3.096, 9.802, 15.609], [3.034, 12.879, 15.588], [1.499, 8.268, 15.565], [-0.026, 3.677, 15.541], [1.114, 14.819, 15.584], [-0.415, 10.188, 15.63], [-1.953, 5.606, 15.575], [4.179, 8.64, 15.739], [2.666, 4.046, 15.552], [6.884, 9.071, 16.841], [-2.337, 12.1, 16.825], [-3.882, 7.489, 16.838], [2.271, 10.571, 16.842], [0.733, 5.964, 16.796], [1.897, 13.274, 18.058], [0.358, 8.659, 18.044], [-1.181, 4.048, 18.017], [4.959, 7.125, 18.072], [-4.258, 10.195, 18.052], [-0.411, 14.044, 18.068], [-1.959, 9.425, 18.057], [-3.5, 4.823, 18.055], [2.649, 7.89, 18.047], [1.119, 3.277, 18.018], [-6.187, 8.278, 18.048], [-0.036, 11.352, 18.087], [-1.565, 6.739, 18.053], [4.577, 9.819, 18.145], [3.047, 5.2, 18.022], [6.9, 9.027, 19.306], [-2.355, 12.105, 19.3], [-3.882, 7.499, 19.279], [2.257, 10.582, 19.317], [0.744, 5.969, 19.264], [-5.814, 9.398, 20.552], [0.344, 12.482, 20.573], [-1.191, 7.867, 20.548], [4.964, 10.938, 20.611], [3.411, 6.321, 20.526], [6.11, 6.721, 20.483], [-3.1, 9.808, 20.512], [3.042, 12.878, 20.514], [1.501, 8.272, 20.5], [-0.039, 3.659, 20.451], [1.125, 14.827, 20.538], [-0.412, 10.212, 20.571], [-1.952, 5.602, 20.53], [4.192, 8.646, 20.562], [2.653, 4.015, 20.449]]}, "structure_relaxed_in_r2scan": {"lattice_angstrom": [[7.693, 7.693, 0.0], [-7.693, 7.693, 0.0], [-0.216, -6.269, 36.798]], "species": ["V", "V", "V", "V", "V", "V", "V", "V", "V", "V", "V", "V", "V", "Sb", "V", "V", "Sb", "Sb", "Sb", "Sb", "V", "V", "V", "V", "V", "Si", "Si", "Si", "Si", "Si", "V", "Si", "Si", "V", "Si", "Si", "Si", "Si", "Si", "Si", "Si", "Si", "Si", "Si", "Si", "Si", "Si", "Si", "Si", "Si", "Si", "Si", "Si", "Si", "Si", "Si", "Si", "Si", "Si", "Si", "Si", "Si", "Si", "Si", "Si", "Si", "Si", "Si", "Si", "Si", "Si", "Si", "Si", "Si", "Si", "Si", "Si", "Si", "Si", "Si", "Si", "Si", "Si", "Si", "Si", "Si", "Si", "Si", "Si", "Si", "Si", "Si", "Si", "Si", "Si", "Si", "Si", "Si", "Si", "Si", "Si", "Si", "Si", "Si", "Si", "Si", "Si", "Si", "Si", "Si", "Si", "Si", "Si", "Si", "Si", "Si", "Si", "Si", "Si", "Si", "Si", "Si", "Si", "Si", "Si", "Si", "Si", "Si", "Si", "Si", "Si", "Si", "Si", "Si", "Si", "Si", "Si", "Si", "Si", "Si", "Si", "Si", "Si", "Si", "Si", "Si", "Si", "Si", "Si", "Si", "Si", "Si", "Si", "Si", "Si", "Si", "Si", "Si", "V", "V", "Si", "Si", "Si", "Si", "Si", "Si", "Si", "Si", "Si", "V", "V", "V", "V", "V", "Sb", "Sb", "V", "Sb", "V", "V", "V", "V", "Sb", "V", "V", "V", "V", "V", "Sb", "V", "V", "V", "V", "V", "V", "V", "V", "V", "V", "Sb", "Sb", "Sb", "Sb", "Sb", "V", "V", "V", "V", "V", "V", "V", "V", "V", "V", "V", "V", "V", "V", "V", "V", "V", "V", "V", "V", "Sb", "Sb", "Sb", "Sb", "Sb", "V", "V", "V", "V", "V", "V", "V", "V", "V", "V", "Sb", "Sb", "Sb", "Sb", "Sb", "V", "V", "V", "V", "V"], "cartesian_positions_angstrom": [[4.021, 6.099, -15.022], [0.924, 12.23, -15.002], [-0.63, 7.641, -14.989], [-5.219, 9.154, -14.952], [-2.126, 3.008, -14.981], [-0.235, 4.908, -13.946], [1.259, 9.491, -13.925], [-1.021, 10.251, -13.902], [-7.138, 7.342, -13.876], [-2.527, 5.65, -13.905], [-3.234, 11.058, -13.856], [-4.877, 6.333, -13.858], [3.639, 8.642, -13.856], [3.213, 11.287, -13.863], [2.193, 4.144, -13.768], [5.927, 8.028, -13.784], [-1.316, 13.017, -13.693], [-2.983, 8.301, -13.645], [0.171, 2.303, -13.733], [1.636, 6.834, -13.654], [3.944, 5.947, -12.694], [1.062, 12.33, -12.537], [-5.204, 9.303, -12.31], [-0.624, 7.803, -12.368], [-2.288, 2.998, -12.345], [0.274, 10.171, -11.813], [-1.31, 5.326, -11.836], [-3.805, 5.177, -11.783], [-5.888, 6.977, -11.734], [3.528, 3.748, -11.589], [0.987, 4.378, -11.655], [4.696, 8.021, -11.588], [7.24, 7.983, -11.532], [-2.21, 9.744, -11.509], [0.143, 13.409, -10.407], [4.014, 9.868, -10.313], [0.05, 2.282, -10.33], [3.92, 5.783, -10.265], [-4.028, 8.6, -10.171], [-0.109, 6.345, -10.088], [-0.15, 8.8, -10.005], [-3.856, 6.271, -9.743], [1.964, 9.562, -9.008], [1.966, 5.746, -8.945], [-1.815, 13.455, -8.946], [-2.103, 9.566, -8.886], [-5.811, 9.497, -8.873], [-1.844, 2.055, -8.86], [1.818, 13.446, -8.716], [-1.881, 5.858, -8.608], [1.97, 3.798, -7.567], [5.8, 7.723, -7.574], [1.976, 7.685, -7.54], [-1.901, 11.541, -7.551], [1.903, 11.444, -7.52], [-1.882, 3.864, -7.399], [-5.882, 7.675, -7.391], [-1.959, 7.779, -7.341], [-0.077, 0.003, -6.078], [0.068, 3.84, -6.121], [3.831, 11.529, -6.127], [-3.917, 7.702, -6.078], [-3.824, 11.546, -6.158], [3.886, 7.684, -6.159], [0.044, 7.72, -6.122], [-0.003, 11.512, -6.14], [0.0, 1.923, -4.76], [0.0, 5.77, -4.76], [-3.846, 5.77, -4.76], [-3.846, 9.616, -4.76], [3.846, 5.77, -4.76], [3.846, 9.616, -4.76], [0.0, 9.616, -4.76], [0.0, 13.462, -4.76], [-5.77, 5.77, -3.4], [1.923, 1.923, -3.4], [-1.923, 1.923, -3.4], [-1.923, 5.77, -3.4], [-1.923, 9.616, -3.4], [5.77, 5.77, -3.4], [1.923, 5.77, -3.4], [1.923, 9.616, -3.4], [-5.77, 7.693, -2.04], [1.923, 3.846, -2.04], [-1.923, 3.846, -2.04], [-1.923, 7.693, -2.04], [-1.923, 11.539, -2.04], [5.77, 7.693, -2.04], [1.923, 7.693, -2.04], [1.923, 11.539, -2.04], [3.846, 11.539, -0.68], [-3.846, 7.693, -0.68], [0.0, 0.0, -0.68], [0.0, 3.846, -0.68], [0.0, 7.693, -0.68], [0.0, 11.539, -0.68], [3.846, 3.846, -0.68], [3.846, 7.693, -0.68], [-3.846, 5.77, 0.68], [-3.846, 9.616, 0.68], [0.0, 1.923, 0.68], [0.0, 5.77, 0.68], [0.0, 9.616, 0.68], [0.0, 13.462, 0.68], [3.846, 5.77, 0.68], [3.846, 9.616, 0.68], [-1.923, 1.923, 2.04], [-1.923, 5.77, 2.04], [1.923, 13.462, 2.04], [-5.77, 9.616, 2.04], [1.923, 5.77, 2.04], [1.923, 9.616, 2.04], [-1.923, 9.616, 2.04], [5.77, 5.77, 2.04], [-1.923, 3.846, 3.4], [-1.923, 7.693, 3.4], [-5.77, 7.693, 3.4], [1.923, 3.846, 3.4], [1.923, 7.693, 3.4], [1.923, 11.539, 3.4], [-1.923, 11.539, 3.4], [5.77, 7.693, 3.4], [0.0, 0.0, 4.76], [0.0, 3.846, 4.76], [-3.846, 3.846, 4.76], [-3.846, 7.693, 4.76], [3.846, 3.846, 4.76], [3.846, 7.693, 4.76], [0.0, 7.693, 4.76], [0.0, 11.539, 4.76], [0.012, 1.933, 6.177], [-0.041, 5.762, 6.114], [-3.813, 5.758, 6.176], [-3.909, 9.621, 6.105], [3.772, 5.755, 6.1], [3.9, 9.642, 6.115], [0.084, 9.61, 6.136], [0.036, 13.454, 6.068], [-1.931, 9.545, 7.339], [5.764, 5.824, 7.307], [1.91, 13.312, 7.495], [-1.925, 1.919, 7.574], [2.048, 9.671, 7.538], [1.922, 2.201, 7.559], [-1.87, 5.781, 7.592], [1.832, 5.782, 7.497], [-5.917, 7.779, 8.36], [-1.984, 11.554, 8.483], [5.358, 7.572, 8.798], [2.396, 7.678, 8.724], [-1.895, 7.787, 8.908], [-1.692, 3.842, 8.948], [1.967, 11.495, 9.098], [1.834, 4.795, 9.644], [-4.07, 7.609, 9.761], [-0.212, 11.251, 9.969], [0.068, 15.583, 9.92], [-3.733, 11.721, 9.962], [-5.715, 9.653, 10.351], [3.591, 6.572, 10.629], [0.008, 3.731, 10.693], [-0.804, 9.041, 10.783], [4.15, 8.834, 11.092], [5.963, 6.958, 11.086], [-4.773, 5.395, 10.938], [1.656, 8.371, 10.907], [-2.752, 3.468, 11.002], [0.391, 13.377, 11.015], [-3.3, 9.754, 11.114], [-2.067, 12.3, 11.739], [-0.869, 1.574, 11.839], [2.409, 10.621, 11.756], [0.879, 5.984, 11.784], [-3.93, 7.486, 12.097], [-6.288, 8.245, 12.986], [-1.564, 6.643, 13.052], [-1.149, 3.947, 13.001], [3.127, 5.143, 12.993], [1.102, 3.298, 13.068], [-3.539, 4.812, 13.034], [2.667, 7.892, 13.109], [0.349, 8.557, 13.061], [-0.037, 11.242, 13.159], [1.829, 13.267, 13.168], [4.948, 7.198, 13.214], [-1.997, 9.359, 13.124], [-0.514, 13.971, 13.263], [-4.344, 10.096, 13.271], [4.568, 9.861, 13.469], [0.793, 5.962, 14.216], [2.223, 10.598, 14.343], [6.918, 9.028, 14.355], [-2.335, 12.119, 14.351], [-3.921, 7.511, 14.357], [-5.84, 9.405, 15.524], [0.309, 12.49, 15.593], [-1.2, 7.856, 15.548], [4.972, 11.001, 15.76], [3.405, 6.323, 15.525], [6.103, 6.752, 15.665], [-3.103, 9.802, 15.637], [3.032, 12.874, 15.589], [1.495, 8.263, 15.577], [-0.029, 3.679, 15.539], [1.125, 14.83, 15.599], [-0.409, 10.193, 15.631], [-1.943, 5.608, 15.61], [4.182, 8.649, 15.736], [2.681, 4.064, 15.549], [6.873, 9.087, 16.844], [-2.337, 12.113, 16.816], [-3.895, 7.484, 16.858], [2.27, 10.566, 16.846], [0.721, 5.959, 16.814], [1.896, 13.284, 18.065], [0.349, 8.661, 18.051], [-1.19, 4.05, 18.005], [4.951, 7.132, 18.071], [-4.268, 10.204, 18.068], [-0.412, 14.064, 18.069], [-1.956, 9.447, 18.069], [-3.502, 4.848, 18.05], [2.644, 7.909, 18.057], [1.114, 3.302, 18.033], [-6.195, 8.298, 18.057], [-0.035, 11.367, 18.081], [-1.567, 6.753, 18.067], [4.571, 9.834, 18.166], [3.046, 5.215, 18.021], [6.892, 9.032, 19.315], [-2.364, 12.104, 19.301], [-3.883, 7.505, 19.273], [2.247, 10.585, 19.335], [0.738, 5.977, 19.263], [-5.848, 9.402, 20.564], [0.325, 12.487, 20.553], [-1.21, 7.868, 20.561], [4.932, 10.939, 20.637], [3.401, 6.32, 20.543], [6.107, 6.729, 20.475], [-3.109, 9.816, 20.516], [3.03, 12.888, 20.518], [1.496, 8.27, 20.505], [-0.061, 3.669, 20.455], [1.129, 14.842, 20.556], [-0.403, 10.225, 20.561], [-1.948, 5.626, 20.553], [4.196, 8.66, 20.587], [2.657, 4.032, 20.455]]}}], "notes_on_the_results": {"notes": ["the search could add or remove atoms at the chemical potentials given, as if from a reservoir, and the interface energy includes what that gained; had the two crystals been their only source, with pure elements left over, the same cells would give 1.35 J/m², or less if those elements reacted in turn"]}, "run_times": ["structure search with the learned potential PET-MAD (249 atoms): 1,458 s on 16 vCPUs (AMD EPYC).", "r²SCAN relaxation in our DFT code (249 atoms): 179 s on 60 vCPUs (AMD EPYC).", "r²SCAN single point in our DFT code (249 atoms): 1,088 s on 60 vCPUs (AMD EPYC)."]}